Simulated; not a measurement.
{"formula": "La2AlSi3", "space_group": "Imm2", "property": "orbital make-up of the electronic states", "method": {"name": "r²SCAN, with Löwdin's projections of the states", "program": "our DFT code", "known_error": "In our tests on 61 crystals, our DFT code and VASP agreed within 0.05 eV on a centre and 1 point on a share nine times in ten, but another choice of orbitals often changes a share by 10 to 60% of itself, and typically moves a centre by 0.1 eV, or by 0.3 for an early metal's d and 0.7 for a metal's p."}, "notes": ["Our DFT code projects the states on free atoms' orbitals, made orthogonal by Löwdin's method, and our own script averages over energy, so counts and shares are approximate.", "A shell's centre is the mean energy of the middle 80% of its filled states, over all its element's atoms, and its marks are the means around their 10% and 90% points. Its count includes its share of the bonds, so a formally empty shell has one too.", "Energies are from the Fermi level, and states are counted down to −12 eV, or −17 for La 5d, Al 3p and Si 3p. A shell may have gaps between its marks, so its centre is a mean and needn't be a level. Weight in a distant band can pull a mark far out, and the centre too.", "Densities of states are of both spins, and are converged to about 5%, except beside narrow peaks and in dips. Those at the Fermi level are averaged over about 0.1 eV, so beside a steep edge they take in its tail.", "The rest of the states lies in shells that aren't named, such as most elements' outer s, or in no orbital, as between the atoms. Most metals' empty p shells aren't projected on, so their neighbours' counts and shares take in part of that weight.", "The d shell of La is wide enough to take in part of the neighbours' states, so its weight in the filled states and at the Fermi level can be too high.", "The f shell of La is empty in the free atom, so its count is mixed in from other states, and its weight in the filled states and at the Fermi level depends much on the projection."], "values": {"filled_shells": {"La 5d": {"electrons_per_atom": 2.3, "centre_eV": -2.52, "lower_mark_eV": -7.6, "upper_mark_eV": -0.6}, "La 4f": {"electrons_per_atom": 0.2, "centre_eV": -1.8, "lower_mark_eV": -5.7, "upper_mark_eV": -0.2}, "Al 3p": {"electrons_per_atom": 2.1, "centre_eV": -3.33, "lower_mark_eV": -8.4, "upper_mark_eV": -1.1}, "Si 3p": {"electrons_per_atom": 2.8, "centre_eV": -3.53, "lower_mark_eV": -7.2, "upper_mark_eV": -1.5}}, "states_at_the_fermi_level_per_eV_per_atom": 0.33, "mean_states_per_eV_per_atom_in_ranges_from_the_fermi_level": {"−1.5 to 0 eV": 0.36, "−0.3 to 0 eV": 0.35, "0 to 0.3 eV": 0.44, "0 to 1.5 eV": 0.67}, "shares_at_the_fermi_level_percent": {"La 5d": 40, "Si 3p": 24, "La 4f": 11, "Al 3p": 8, "the rest": 18}, "states_at_the_fermi_level_per_eV_per_atom_of_its_element": {"La 5d": 0.4, "La 4f": 0.11, "Al 3p": 0.15, "Si 3p": 0.16}}, "structure": {"cell": {"a": 4.357, "b": 4.364, "c": 14.148}, "sites": [["La", "2a", 0, 0, 0], ["La", "2b", 0, 0.5, 0.2414], ["Al", "2a", 0, 0, 0.4118], ["Si", "2a", 0, 0, 0.5835], ["Si", "2b", 0, 0.5, 0.6605], ["Si", "2b", 0, 0.5, 0.8268]], "relaxed_in": "r²SCAN", "starting_structure": "a calculated one from the Alexandria database"}, "ground_state": {"method": "r²SCAN", "program": "our DFT code", "energy_above_hull_meV_per_atom": 2, "magnetic_order": "none"}, "notes_on_the_results": {"notes": ["Within 1.5 eV of the Fermi level the density of states, per eV and atom and averaged over about 0.1 eV, is highest (0.95) at +1.20 eV. Within 1.5 eV of the Fermi level it is lowest (0.21) at −0.70 eV."]}, "run_times": {"this_property": ["Our DFT code, r²SCAN single point with density of states (6 atoms, 9×9×9 k-mesh, 16×16×16 k-mesh for the density of states): 28 s on 16 vCPUs (AMD EPYC)."]}}